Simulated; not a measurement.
{"formula": "La2O2(CN2)", "space_group": "P6_3/mmc", "property": "electronic permittivity and Born charges", "method": {"name": "HSE06 perturbation theory, with the ions held, on the structure from r²SCAN", "program": "dft", "known_error": "In our tests of HSE06 on 19 crystals without moments, the electronic permittivity was typically 2% from the measured one, and at worst 35% too low."}, "notes": ["The indices and the reflectance, at normal incidence, hold well below the gap and above the vibrations, and the polarisability is by Clausius and Mossotti's relation. A single permittivity is a mean over directions, and the single index and the reflectance follow from the mean electronic permittivity. The principal indices are listed lowest first, and the birefringence is their spread.", "Tensors have x along a and y in the plane of a and b, and a Born tensor is that of the atom at its site's listed position, with a row for each direction of the field.", "The structure's stability wasn't tested in HSE06.", "The remaining notes are on the crystal's structure and ground state.", "The gap in r²SCAN is typically 20 to 30% too narrow, by our tests."], "structure": {"cell": {"a": 3.997, "c": 16.827}, "sites": [["La", "4f", "1/3", "2/3", 0.0913], ["C", "2b", 0, 0, 0.25], ["O", "4f", "1/3", "2/3", 0.5517], ["N", "4e", 0, 0, 0.177]], "relaxed_in": "r²SCAN", "starting_structure": "a guess, made by putting other elements into another crystal's structure, and relaxing or resizing it with learned potentials"}, "values": {"electronic_permittivity": 3.75, "refractive_index": 1.94, "principal_refractive_indices": [1.836, 1.836, 2.123], "birefringence": 0.287, "reflectance_below_the_gap": 0.102, "electronic_polarisability_Å3_per_formula_unit": 13.3, "electronic_permittivity_tensor": [[3.37, 0, 0], [0, 3.37, 0], [0, 0, 4.51]], "born_charges_e": [{"site": "La", "mean": 4.07, "tensor": [[4.04, 0, 0], [0, 4.04, 0], [0, 0, 4.14]]}, {"site": "C", "mean": 1.77, "tensor": [[-0.21, 0, 0], [0, -0.21, 0], [0, 0, 5.73]]}, {"site": "O", "mean": -2.73, "tensor": [[-2.7, 0, 0], [0, -2.7, 0], [0, 0, -2.79]]}, {"site": "N", "mean": -2.23, "tensor": [[-1.23, 0, 0], [0, -1.23, 0], [0, 0, -4.22]]}]}, "ground_state": {"method": "r²SCAN", "program": "dft", "energy_above_hull_meV_per_atom": 0, "magnetic_order": "none"}, "run_times": {"this_property": ["HSE06 single point (14 atoms, 16 k-points): 5 s on 16 vCPUs (AMD EPYC).", "HSE06 DFPT permittivity and Born charges with their ground state (14 atoms, 16 k-points, 16-point k-mesh for the field's response in a reduced basis, 64-point k-mesh for the sum of the electric susceptibility, 9-point k-mesh for the exact exchange in that response): 30 min on 16 vCPUs (Intel Xeon).", "Together these used 7.9 vCPU-hours."]}}